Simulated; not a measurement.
{"material": "amorphous Ta₀.₈Al₀.₂O₂.₃ on GaN", "family": "amorphous insulators on GaN and silicon carbide", "design": {"channel": "GaN", "host": "Ta", "guest": "Al", "share": 0.2, "nitrogen": 0}, "what": "one cell of amorphous Ta₀.₈Al₀.₂O₂.₃", "formula": "Al6Ta24O69", "method": "Quenched from the melt with the learned potential PET-MAD, which also gave the vibrations, and relaxed with its cell in r²SCAN (our DFT code). The gap with vibrations is from one snapshot, so its difference from the gap at rest is noisy. A gap is at Γ. It passes over one filled level for every 20 anions, and up to as many empty ones that are spread over fewer than ten atoms. The optical permittivity is from r²SCAN in VASP.", "check_against_measurements": {"summary": "Barriers for holes were compared with 18 photoemission values from three groups, mostly of simple oxides on GaN. A change of insulator within one group's values was 0.63 eV off, against 1.03 eV for predicting no change, but among the metal oxides alone it was hardly better than predicting no change. Barriers for electrons failed the same check (1.6 eV off, no better than no change), and oxynitrides, the interface's own dipole and the other properties are unchecked.", "properties": {"barrier for holes": {"bar": "missed, with an error in a change of 0.63 eV, where 0.5 was allowed and predicting no change gives 1.03", "least_change_taken_as_resolved": "0.65 eV"}}, "failed": {"barrier for electrons": "an error in a change of 1.63 eV, against a bar of 0.50 and 1.60 for predicting no change"}}, "known_limit": "Against 12 measured cases on GaN and SiC, ten of this method's conduction edges were within about 0.8 eV, as often high as low. MgO's was about 3 eV too low, and that of an oxide of Al and Ti 1.5 eV too high. So a change in the barrier for electrons between insulators was no better than predicting none.", "caveats": ["By our own rule, a cell is partly crystallised if its cations' strongest Bragg peak is over half a perfect crystal's. Glassy ones have 0.15 to 0.4 of it, and some lie between.", "The hybrid's gaps of these glasses can miss those of real films by about 2 eV either way. Silica's is 9.9 eV against a measured 8.9 (Afanas'ev and Stesmans, 2000), and MgO's barriers on GaN are 2.3 eV for holes and 0.1 for electrons, against a measured 1.2 and 2.8 (Supardan and colleagues, 2019)."], "quench_ps": 14.1, "partly_crystallised": false, "density_g_cm3": 6.517, "optical_permittivity_zz": 3.92, "gap_ev": {"r2scan": 3.909, "hse06": 4.992, "dielectric_dependent_pbe0": 5.809, "dielectric_dependent_pbe0_with_vibrations": 5.353}, "cations": {"Al": {"anions_around": 4.5, "median_bond_angstrom": 1.813}, "Ta": {"anions_around": 5.5, "median_bond_angstrom": 1.95}}, "largest_force_left_ev_angstrom": 0.035, "structure_from_learned_potential": {"lattice_angstrom": [[11.316, 0.0, 0.0], [0.0, 11.316, 0.0], [0.0, 0.0, 11.316]], "sites_fractional": [["O", 0.1936, 0.6296, 0.1773], ["Ta", 0.5167, 0.1138, 0.586], ["Ta", 0.7961, 0.5519, 0.1201], ["O", 0.8367, 0.1404, 0.0062], ["O", 0.8988, 0.8737, 0.6817], ["O", 0.1766, 0.2762, 0.7233], ["O", 0.7246, 0.5539, 0.9759], ["Al", 0.3941, 0.4256, 0.3047], ["O", 0.5247, 0.7283, 0.1415], ["O", 0.6636, 0.6275, 0.4061], ["Ta", 0.2316, 0.2432, 0.1258], ["O", 0.0274, 0.0928, 0.6959], ["O", 0.8476, 0.3677, 0.0905], ["O", 0.4453, 0.9203, 0.8498], ["O", 0.3296, 0.82, 0.2208], ["Ta", 0.0526, 0.8669, 0.6109], ["O", 0.8714, 0.1387, 0.2334], ["O", 0.8272, 0.4918, 0.5018], ["Ta", 0.964, 0.1776, 0.5707], ["O", 0.7473, 0.3124, 0.863], ["O", 0.7032, 0.8568, 0.8751], ["Ta", 0.6373, 0.8083, 0.2233], ["O", 0.4875, 0.5555, 0.8793], ["O", 0.5659, 0.1567, 0.7359], ["Ta", 0.737, 0.8937, 0.7138], ["O", 0.9839, 0.3396, 0.601], ["O", 0.5965, 0.131, 0.4386], ["O", 0.2994, 0.7107, 0.4516], ["Ta", 0.3251, 0.585, 0.8309], ["O", 0.5202, 0.8111, 0.3749], ["Ta", 0.7315, 0.9915, 0.9782], ["O", 0.0693, 0.5898, 0.3747], ["O", 0.5372, 0.3678, 0.7556], ["O", 0.4053, 0.2996, 0.2017], ["O", 0.4264, 0.2579, 0.5617], ["O", 0.0847, 0.1619, 0.453], ["O", 0.38, 0.1354, 0.0533], ["Ta", 0.5729, 0.7159, 0.5195], ["O", 0.6392, 0.9251, 0.1047], ["O", 0.2371, 0.1385, 0.259], ["O", 0.2937, 0.0808, 0.8322], ["Ta", 0.7357, 0.103, 0.347], ["Al", 0.8772, 0.2973, 0.2317], ["O", 0.2007, 0.3976, 0.174], ["O", 0.5007, 0.581, 0.5675], ["Ta", 0.1923, 0.589, 0.4838], ["Ta", 0.9761, 0.0589, 0.0977], ["O", 0.2132, 0.2539, 0.9601], ["Ta", 0.0812, 0.5127, 0.2259], ["O", 0.1797, 0.503, 0.8604], ["O", 0.3047, 0.7209, 0.7448], ["Ta", 0.0846, 0.4167, 0.7491], ["O", 0.634, 0.1654, 0.206], ["O", 0.0631, 0.2058, 0.1259], ["Ta", 0.145, 0.1569, 0.8386], ["O", 0.8675, 0.9307, 0.0536], ["O", 0.5184, 0.4154, 0.4014], ["O", 0.2775, 0.9548, 0.4113], ["O", 0.3862, 0.0209, 0.6117], ["O", 0.7, 0.4832, 0.2321], ["Ta", 0.3504, 0.6772, 0.1404], ["Ta", 0.6869, 0.4505, 0.4025], ["O", 0.0643, 0.0521, 0.9537], ["Ta", 0.1475, 0.0366, 0.3568], ["O", 0.9634, 0.5721, 0.1241], ["Al", 0.872, 0.2868, 0.9567], ["O", 0.7657, 0.0501, 0.8082], ["Ta", 0.4781, 0.41, 0.6053], ["Al", 0.4269, 0.0613, 0.9178], ["O", 0.8468, 0.0995, 0.4754], ["Al", 0.3582, 0.8296, 0.3705], ["Ta", 0.3565, 0.8859, 0.7152], ["Ta", 0.8162, 0.4202, 0.6488], ["O", 0.8031, 0.2415, 0.6523], ["O", 0.2819, 0.467, 0.4101], ["O", 0.6506, 0.3877, 0.567], ["O", 0.7158, 0.9433, 0.3207], ["Ta", 0.5252, 0.2219, 0.1016], ["O", 0.4605, 0.8134, 0.6089], ["O", 0.578, 0.1021, 0.9694], ["Ta", 0.6198, 0.4556, 0.8737], ["O", 0.1468, 0.5046, 0.6208], ["O", 0.6923, 0.7516, 0.6305], ["O", 0.1875, 0.9115, 0.6954], ["O", 0.7641, 0.7092, 0.1815], ["Al", 0.7128, 0.191, 0.7696], ["O", 0.4133, 0.5442, 0.2119], ["O", 0.3556, 0.4769, 0.6998], ["O", 0.3212, 0.6732, 0.9774], ["O", 0.711, 0.5146, 0.7445], ["O", 0.766, 0.3044, 0.3491], ["O", 0.6436, 0.9829, 0.6139], ["O", 0.5701, 0.3519, 0.0133], ["O", 0.0876, 0.7173, 0.5736], ["O", 0.0022, 0.2901, 0.8674], ["O", 0.0431, 0.9369, 0.4662], ["O", 0.9323, 0.4891, 0.7545], ["O", 0.9891, 0.3858, 0.2838], ["O", 0.0614, 0.9801, 0.2217]]}, "structure_after_r2scan": {"lattice_angstrom": [[10.992, 0.297, 0.409], [0.297, 11.249, -0.264], [0.409, -0.264, 11.587]], "sites_fractional": [["O", 0.1667, 0.643, 0.2193], ["Ta", 0.5194, 0.1252, 0.5926], ["Ta", 0.8023, 0.5389, 0.1276], ["O", 0.8505, 0.1294, 0.994], ["O", 0.8817, 0.8613, 0.6452], ["O", 0.1888, 0.2622, 0.7209], ["O", 0.747, 0.5408, 0.9783], ["Al", 0.3892, 0.4362, 0.2969], ["O", 0.4806, 0.7763, 0.1445], ["O", 0.6766, 0.6126, 0.4217], ["Ta", 0.2373, 0.2403, 0.1236], ["O", 0.0033, 0.0605, 0.6475], ["O", 0.8622, 0.3572, 0.0926], ["O", 0.5, 0.9317, 0.805], ["O", 0.2823, 0.8414, 0.2751], ["Ta", 0.0544, 0.8809, 0.6077], ["O", 0.8756, 0.1181, 0.2172], ["O", 0.8341, 0.4662, 0.4951], ["Ta", 0.9566, 0.1637, 0.5404], ["O", 0.7509, 0.3113, 0.8679], ["O", 0.7352, 0.8481, 0.8654], ["Ta", 0.6189, 0.8234, 0.2093], ["O", 0.4795, 0.5684, 0.9065], ["O", 0.5476, 0.1566, 0.7582], ["Ta", 0.7228, 0.8945, 0.7083], ["O", 0.9873, 0.3177, 0.5993], ["O", 0.5846, 0.1459, 0.4373], ["O", 0.2956, 0.695, 0.4443], ["Ta", 0.312, 0.6102, 0.865], ["O", 0.5209, 0.7959, 0.3716], ["Ta", 0.7508, 0.9848, 0.9665], ["O", 0.0388, 0.5917, 0.4165], ["O", 0.5415, 0.369, 0.778], ["O", 0.3975, 0.3044, 0.1976], ["O", 0.4237, 0.2784, 0.5893], ["O", 0.0793, 0.1302, 0.4194], ["O", 0.3941, 0.1515, 0.03], ["Ta", 0.5615, 0.706, 0.5149], ["O", 0.6461, 0.9295, 0.0877], ["O", 0.2515, 0.1214, 0.2359], ["O", 0.3141, 0.0629, 0.8315], ["Ta", 0.7239, 0.1086, 0.3327], ["Al", 0.9124, 0.2749, 0.2167], ["O", 0.1925, 0.3996, 0.1591], ["O", 0.4817, 0.5793, 0.569], ["Ta", 0.1761, 0.5953, 0.4993], ["Ta", 0.9907, 0.0374, 0.0911], ["O", 0.2226, 0.2625, 0.9579], ["Ta", 0.0843, 0.5021, 0.2702], ["O", 0.1602, 0.521, 0.856], ["O", 0.3226, 0.7519, 0.7902], ["Ta", 0.0924, 0.4149, 0.7462], ["O", 0.6308, 0.1697, 0.2006], ["O", 0.0614, 0.2037, 0.1291], ["Ta", 0.1626, 0.1655, 0.849], ["O", 0.8886, 0.9171, 0.04], ["O", 0.5151, 0.415, 0.3826], ["O", 0.3107, 0.9873, 0.4252], ["O", 0.3888, 0.0403, 0.6162], ["O", 0.6967, 0.4809, 0.2353], ["Ta", 0.3186, 0.6969, 0.1745], ["Ta", 0.6832, 0.4361, 0.3983], ["O", 0.0841, 0.0506, 0.9449], ["Ta", 0.182, 0.0049, 0.3316], ["O", 0.959, 0.5612, 0.1717], ["Al", 0.8733, 0.2777, 0.9551], ["O", 0.7634, 0.0471, 0.7987], ["Ta", 0.4813, 0.4198, 0.6414], ["Al", 0.4678, 0.0797, 0.8803], ["O", 0.834, 0.0981, 0.4527], ["Al", 0.3595, 0.8347, 0.4154], ["Ta", 0.3576, 0.9038, 0.7194], ["Ta", 0.8183, 0.4112, 0.6402], ["O", 0.785, 0.238, 0.6483], ["O", 0.2417, 0.4682, 0.373], ["O", 0.6448, 0.3901, 0.5632], ["O", 0.6945, 0.9488, 0.3041], ["Ta", 0.5328, 0.2292, 0.0931], ["O", 0.416, 0.8239, 0.5743], ["O", 0.6034, 0.1107, 0.9637], ["Ta", 0.6252, 0.4695, 0.8878], ["O", 0.1702, 0.4788, 0.6138], ["O", 0.6534, 0.7588, 0.6343], ["O", 0.185, 0.926, 0.699], ["O", 0.7369, 0.7033, 0.1721], ["Al", 0.7035, 0.1932, 0.7775], ["O", 0.4069, 0.5632, 0.2166], ["O", 0.3561, 0.5033, 0.7354], ["O", 0.2834, 0.6826, 0.0174], ["O", 0.7052, 0.5145, 0.7463], ["O", 0.7725, 0.2936, 0.3324], ["O", 0.6487, 0.9998, 0.6062], ["O", 0.5737, 0.3658, 0.0215], ["O", 0.1018, 0.7176, 0.6113], ["O", 0.0087, 0.2854, 0.8638], ["O", 0.0843, 0.9016, 0.4544], ["O", 0.9353, 0.4853, 0.7393], ["O", 0.9947, 0.3691, 0.3011], ["O", 0.0864, 0.9602, 0.1937]]}, "run_times": ["r²SCAN and HSE06 on the channel's crystal in our DFT code (4 atoms): 11 s on 16 vCPUs (Intel Xeon).", "melt, quench and vibrations of the glass with PET-MAD, 6 runs (99 atoms): 953 to 1,958 s each on 4 vCPUs (AMD EPYC, Intel Xeon).", "r²SCAN relaxation of the glass in our DFT code, 6 runs (99 atoms): 158 to 726 s each on 16 vCPUs (AMD EPYC, Intel Xeon).", "levels of the glass in our DFT code, once with HSE06 and twice with dielectric-dependent PBE0, 6 runs (99 atoms): 234 to 569 s each on 16 vCPUs (AMD EPYC, Intel Xeon).", "melt and quench of the insulator on the channel with PET-MAD, 10 runs (276 atoms): 786 to 1,483 s each on 16 vCPUs (AMD EPYC, Intel Xeon).", "r²SCAN relaxation of the stack in our DFT code, 10 runs (366 atoms): 371 to 963 s each on 16 vCPUs (AMD EPYC, Intel Xeon)."]}